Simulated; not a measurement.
{"formula": "SrIrAl", "space_group": "Pbcm", "property": "Bader charges", "method": {"name": "r²SCAN, with Bader's analysis of the density", "program": "our DFT code", "known_error": "In our tests on over 100 crystals, our DFT code's and VASP's mean charges of an element differed by 0.01 e in the median, and by about 0.3 e at most, in perchlorates, where our DFT code's match a calculation with all the electrons."}, "notes": ["A Bader charge is not an oxidation state: in a salt it's usually smaller, and in an alloy it also counts how the atoms share the space.", "Our own script averages the atoms' charges, and gives any maximum of the density on a bond between two like atoms of a non-metal or metalloid to those atoms.", "Electrons between the atoms, as in an electride, count as an atom's unless the density has a maximum there.", "The values leave out spin–orbit coupling."], "caution": "The crystal's structure or ground state is in some doubt; see the notes after the results.", "values": {"mean_charges_e": {"Sr": 1.29, "Ir": -2.9, "Al": 1.61}, "mean_basin_volumes_Å3": {"Sr": 19.9, "Ir": 36.4, "Al": 10.3}}, "structure": {"cell": {"a": 6.091, "b": 7.518, "c": 5.817}, "sites": [["Sr", "4d", 0.1329, 0.0947, 0.25], ["Ir", "4d", 0.3756, 0.4842, 0.25], ["Al", "4c", 0.5792, 0.25, 0]], "relaxed_in": "r²SCAN", "starting_structure": "a calculated one from the Alexandria database"}, "ground_state": {"method": "r²SCAN", "program": "our DFT code", "energy_above_hull_meV_per_atom": 83, "magnetic_order": "none"}, "notes_on_the_results": {"notes": ["The remaining notes are on the crystal's structure and ground state.", "Another structure of this formula, one from Alexandria in space group P4/nmm, lies 50 meV per atom below the crystal."]}, "run_times": {"this_property": ["Our DFT code, r²SCAN single point with Bader charges (12 atoms, 350 k-points): 17 s on 16 vCPUs (Intel Xeon)."]}}